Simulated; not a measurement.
{"step": "Si–H + H′₂ → Si–H′ + HH′", "site": "a dangling bond on Si, backed by three Si (a centre of the Pb family)", "place": "0.9 Å into the Si from interface 1, Si(001) under Si₄O₅N₂", "stack": "Si₄O₅N₂ on Si(001)", "series": ["a molecule that takes the H off one passivated site (at H119, a dangling bond on Si, backed by three Si (a centre of the Pb family)) in a stack of Si₄O₅N₂ on Si(001), by the molecule", "the step X–H + H′₂ → X–H′ + HH′ (X is the site's own atom), at the dangling bonds in a stack of Si₄O₅N₂ on Si(001)"], "model": "The clean cell has 236 atoms and is 11.5 × 11.5 Å in the plane. It repeats 18 Å of Si and 11 Å of amorphous Si₄O₅N₂, with no vacuum. In the plane the Si has r²SCAN's lattice constant (a = 5.444 Å). The film is one small, fully bonded network of about 2.4 g/cm³, which stands in for the glass. The channel's atoms with one, two and three bonds to O or N number 4, 4 and 1 at interface 1, and 4, 5 and 3 at interface 2. The cell is one of 48 networks that were annealed by switching bonds under a model of springs, with six H atoms on chosen sorts of site. The learned potential PET-MAD relaxed the lowest, and r²SCAN chose among eight for a low energy, a clean gap, a small field in the channel and a usual density. The cell was aged until 47 anneals and pushes with PET-MAD proposed nothing that r²SCAN put 0.01 eV lower. r²SCAN then relaxed its atoms and its period. A real interface has many local structures, and this is only one.", "method": "Plane-wave PAW DFT in our DFT code, with waves that fade out about a cutoff of 510 eV and end at 561, the one k-point (¼, ¼, ¼) and 0.01 eV of Gaussian smearing. A model of springs sketched routes for this step, with its possible partners and the sides from which they meet. PET-MAD and another learned potential followed those, and proposed 2 routes. The meta-GGA r²SCAN took a single point at each one's top, and relaxed the ends of each, with all atoms free in a fixed lattice. It ran a climbing-image nudged elastic band of five inner images on 1 of them. The screened hybrid HSE06 then relaxed that route's ends and band again. The values in the double range-separated hybrid HISS are single points on HSE06's structures. The values in r²SCAN+rVV10 and the GGA RPBE are single points on r²SCAN's structures. The periodic images of each stage's fitted dipole are removed by this study's own model of layered dielectrics. Every functional's start, top and end were solved with a search for lower electronic states. This is one step at one site of one model, and another mechanism can be lower. The energies have no vibrations, tunnelling or temperature.", "known_errors": "Against 10 measured activation energies of H₂'s reaction with dangling bonds and of the H's loss, with zero-point terms, HSE06 was 0.35 eV off on average (16% of their size). That missed our marks, but beat predicting no change between like cases. The others' mean misses were: HISS 0.36 eV (17%), r²SCAN 0.39 eV (18%). At the Si and Ge of a channel, its barriers counted from H₂ in the gas were on average 0.33 eV too low (21%), and its energies to free an H atom 0.48 eV too high (18%). Some of the measured barriers count from H₂ dissolved in the oxide, which could move that first error by 0.1 eV (6%) either way. Those are all in Si, SiGe, SiC or SiO₂, and no other material's, passivant's or step's energy was checked. In 162 cases drawn at random, a wider search from another seed found a top over 0.1 eV lower in r²SCAN for 11, by up to 1.05 eV (65% of its barrier). In 124 cases, VASP's r²SCAN barrier on the same structures differed by 0.01 eV on average (0.9%).", "conventions": "The reaction energy is the end's less the start's. Each is this route's own local minimum, with the reactants or the products side by side, and their lowest form can lie well under it. Atoms keep their numbers in the clean stack, but for added ones and the site's own H, which follow those, and z runs across the layers. Each near atom is given in one periodic image, so a bond may cross the cell's edge. An IAO charge is an atom's charge in our DFT code's intrinsic atomic orbitals.", "bonds_in_HSE06": {"broken": ["Si112–H237", "H238–H239"], "formed": ["Si112–H238", "H237–H239"]}, "barrier_eV": {"HSE06": 2.02, "HISS": 2.23, "r²SCAN": 2.04, "r²SCAN+rVV10": 2.03, "RPBE": 1.84}, "reverse_barrier_eV": {"HSE06": 1.93, "HISS": 2.1, "r²SCAN": 1.94, "r²SCAN+rVV10": 1.93, "RPBE": 1.82}, "reaction_energy_eV": {"HSE06": 0.09, "HISS": 0.13, "r²SCAN": 0.11, "r²SCAN+rVV10": 0.1, "RPBE": 0.02}, "eV over the neutral passivated site alone and H₂ in the gas": {"start": {"HSE06": 0.55, "HISS": 0.48, "r²SCAN": 0.49, "r²SCAN+rVV10": 0.39, "RPBE": 0.9}, "top": {"HSE06": 2.57, "HISS": 2.71, "r²SCAN": 2.54, "r²SCAN+rVV10": 2.42, "RPBE": 2.74}, "end": {"HSE06": 0.64, "HISS": 0.61, "r²SCAN": 0.6, "r²SCAN+rVV10": 0.5, "RPBE": 0.92}}, "agreement_of_the_functionals": {"spread_of_the_barrier": "0.39 eV, or 19% of HSE06's barrier", "all_give_the_reaction_energy_one_sign": true}, "paths": {"HSE06": {"distance_along_it_angstrom": [0.0, 1.07, 2.85, 4.7, 6.37, 7.61, 8.99], "uncorrected_energy_eV": [0.0, 0.01, 0.42, 0.82, 2.03, 1.57, 0.09], "lengths_angstrom": {"Si112–H237": [1.5, 1.5, 1.5, 1.52, 2.03, 2.88, 3.09], "Si112–H238": [4.57, 3.89, 3.5, 2.73, 1.92, 1.71, 1.5], "H237–H239": [3.05, 3.52, 2.01, 1.67, 1.69, 1.38, 0.75], "H238–H239": [0.74, 0.74, 0.74, 0.75, 0.8, 0.89, 1.88]}}, "r²SCAN": {"distance_along_it_angstrom": [0.0, 0.72, 2.82, 4.28, 5.91, 7.15, 8.53], "uncorrected_energy_eV": [0.0, 0.06, 0.47, 0.81, 2.05, 1.51, 0.11], "lengths_angstrom": {"Si112–H237": [1.5, 1.5, 1.5, 1.52, 2.05, 2.8, 3.11], "Si112–H238": [4.58, 4.49, 3.32, 2.78, 1.97, 1.67, 1.5], "H237–H239": [3.05, 3.1, 1.88, 1.67, 1.73, 1.29, 0.74], "H238–H239": [0.74, 0.74, 0.74, 0.74, 0.79, 0.93, 1.9]}}}, "hydrogen's_vibrations_in_r²SCAN": {"moving_atoms_with_all_others_held": ["H237", "H238", "H239"], "harmonic_modes_per_cm": {"start": [349, 409, 524, 598, 639, 685, 689, 2098, 4377], "top": ["505i", 257, 429, 598, 657, 861, 1017, 1084, 3536], "end": [232, 433, 465, 569, 653, 677, 794, 2072, 4308]}, "zero_point_energy_to_add_eV": {"barrier": {"H": -0.119, "D": -0.084}, "reverse_barrier": {"H": -0.109, "D": -0.077}, "reaction_energy": {"H": -0.01, "D": -0.007}}}, "rates": {"about": "Estimates as (kT/h) exp(−barrier/kT), with any zero-point term above, and with no entropy or tunnelling. They are for atoms that already lie as at that end, so the supply of a reactant isn't in them. A barrier under 0.15 eV has none, nor has a path with no top between its ends, or an end that is held or that lies over a dip. The isotope ratio is from the harmonic partition functions of the modes above. An error of 0.1 eV is a factor of 18 at 125 °C, and of 6 at 400 °C.", "forward at 125 °C": {"log10_per_second": {"HSE06": -11.1, "HISS": -13.8, "r²SCAN": -11.4, "r²SCAN+rVV10": -11.3, "RPBE": -8.9}, "spread_in_decades": 4.9, "rate_over_that_with_D_for_every_moving_H": 3.2}, "forward at 400 °C": {"log10_per_second": {"HSE06": -1.1, "HISS": -2.7, "r²SCAN": -1.2, "r²SCAN+rVV10": -1.2, "RPBE": 0.3}, "spread_in_decades": 3.0, "rate_over_that_with_D_for_every_moving_H": 2.2}, "reverse at 125 °C": {"log10_per_second": {"HSE06": -10.1, "HISS": -12.3, "r²SCAN": -10.3, "r²SCAN+rVV10": -10.1, "RPBE": -8.7}, "spread_in_decades": 3.6, "rate_over_that_with_D_for_every_moving_H": 3.1}, "reverse at 400 °C": {"log10_per_second": {"HSE06": -0.5, "HISS": -1.8, "r²SCAN": -0.6, "r²SCAN+rVV10": -0.5, "RPBE": 0.3}, "spread_in_decades": 2.1, "rate_over_that_with_D_for_every_moving_H": 2.2}}, "electrons_in_HSE06": {"gap of Si, eV": 1.13, "start": {"iao_charges": {"H237": -0.1, "H238": 0.01, "H239": 0.0, "Si112": -0.01}}, "top": {"iao_charges": {"H237": -0.32, "H238": 0.04, "H239": 0.1, "Si112": 0.21}}, "end": {"iao_charges": {"H237": 0.01, "H238": -0.11, "H239": 0.0, "Si112": 0.0}}}, "ends_in_HSE06": {"start": [{"atom": "H237", "bonds_angstrom": {"Si112": 1.5}}, {"atom": "H238", "bonds_angstrom": {"H239": 0.743}}, {"atom": "H239", "bonds_angstrom": {"H238": 0.743}}, {"atom": "Si112", "bonds_angstrom": {"H237": 1.5, "Si103": 2.319, "Si104": 2.343, "Si118": 2.351}, "bond_angles_degrees": [96.1, 97.6, 99.7, 114.5, 117.5, 122.6]}], "end": [{"atom": "H237", "bonds_angstrom": {"H239": 0.749}}, {"atom": "H238", "bonds_angstrom": {"Si112": 1.502}}, {"atom": "H239", "bonds_angstrom": {"H237": 0.749}}, {"atom": "Si112", "bonds_angstrom": {"H238": 1.502, "Si103": 2.309, "Si104": 2.349, "Si118": 2.361}, "bond_angles_degrees": [94.5, 97.7, 99.6, 115.6, 115.8, 123.9]}]}, "near_atoms_in_HSE06_angstrom": {"start": {"H239": [-2.34, 1.14, 1.11], "H238": [-2.34, 1.66, 1.64], "H237": [0.0, -0.26, -0.26], "Si112": [0.02, -1.76, -0.26], "O222": [0.3, 1.76, 1.25], "Si109": [0.0, 2.42, -0.23], "N134": [-0.68, -0.46, 2.67], "Si180": [0.2, 1.1, 2.73], "Si118": [0.13, -2.0, 2.08], "Si100": [-1.98, 1.68, -1.48], "Si105": [1.91, 1.86, -1.55], "Si103": [-1.91, -2.18, -1.47], "Si104": [2.01, -2.05, -1.46], "O213": [-3.05, -0.9, 1.28], "Si93": [-1.9, -0.24, -2.85], "Si97": [1.96, -0.14, -2.85], "Si163": [2.82, -0.61, 2.51], "N139": [1.84, -2.04, 2.33], "N132": [1.75, 0.58, 3.29], "Si157": [-2.4, -0.65, 2.77], "N125": [3.93, -0.6, 1.14], "O191": [-0.41, 2.36, 3.66], "Si113": [3.85, -1.98, 0.03], "Si114": [3.91, 2.5, -0.49], "O231": [-2.12, 3.62, 2.2], "Si115": [-4.2, 1.92, -0.54], "O202": [-3.13, 0.51, 3.66], "O205": [4.33, 2.0, 1.05], "O199": [-4.96, 0.8, 0.47], "N136": [-3.96, 3.48, 0.14], "Si176": [-1.26, 3.79, 3.56], "Si182": [5.19, 0.64, 1.31], "Si178": [-3.58, 4.09, 1.67]}, "top, those over 0.1 Å from the start": {"H239": [0.0, 0.0, 0.0], "H238": [-0.59, -0.08, -0.54], "H237": [1.39, -0.48, 0.83], "Si112": [0.19, -1.8, -0.15], "O222": [0.12, 1.78, 1.26], "Si103": [-1.81, -2.15, -1.42], "Si163": [2.69, -0.6, 2.36], "N139": [1.84, -2.13, 2.44], "O231": [-2.16, 3.5, 2.19]}, "end, those over 0.1 Å from the start": {"H239": [1.46, 0.18, 0.51], "H238": [-0.16, -0.3, -0.33], "H237": [2.2, 0.25, 0.44], "O222": [0.19, 1.81, 1.29], "N125": [4.02, -0.68, 1.2], "O231": [-2.14, 3.5, 2.2]}}, "run_times": ["r²SCAN relaxation in our DFT code (236 atoms): 60 s on 16 vCPUs (AMD EPYC).", "r²SCAN single point with a search for lower states in our DFT code, 4 runs (236 to 238 atoms): 93 to 227 s each on 16 vCPUs (AMD EPYC, Intel Xeon).", "sketches of the reaction's routes from a model of springs: 3 s on 2 vCPUs (AMD EPYC).", "searches for saddles and their ends with a learned potential, and not DFT (238 atoms): 21 s on one shared H100.", "r²SCAN single point in our DFT code, 2 runs (238 atoms): 32 to 46 s each on 16 vCPUs (AMD EPYC).", "r²SCAN relaxation of a reaction's end in our DFT code, 4 runs (238 atoms): 63 to 283 s each on 16 vCPUs (AMD EPYC, Intel Xeon).", "search of the reaction's routes with the learned potential PET-MAD (238 atoms): 736 s on 16 vCPUs (AMD EPYC).", "r²SCAN elastic band in our DFT code (238 atoms): 1,121 s on 16 vCPUs (AMD EPYC).", "HSE06 relaxation in our DFT code (236 atoms): 245 s on 16 vCPUs (AMD EPYC).", "HSE06 single point with a search for lower states in our DFT code, 4 runs (236 to 238 atoms): 27 to 29 s each on one H200.", "HSE06 relaxation of a reaction's end in our DFT code, 2 runs (238 atoms): 12 to 15 s each on one H200.", "HSE06 elastic band in our DFT code (238 atoms): 91 s on one H200.", "HISS single point with a search for lower states in our DFT code, 4 runs (236 to 238 atoms): 41 to 50 s each on one H200.", "RPBE single point with a search for lower states in our DFT code, 4 runs (236 to 238 atoms): 58 to 106 s each on 16 vCPUs (AMD EPYC, Intel Xeon).", "r²SCAN+rVV10 single point with a search for lower states in our DFT code, 4 runs (236 to 238 atoms): 95 to 316 s each on 16 vCPUs (AMD EPYC, Intel Xeon).", "r²SCAN displacements of hydrogen in our DFT code, 3 runs (238 atoms): 467 to 668 s each on 16 vCPUs (Intel Xeon)."]}